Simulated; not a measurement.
{"formula": "Ba2Pd6AlGe", "space_group": "C2/m", "property": "optical response and colour of a metal", "method": {"name": "r²SCAN", "program": "dft", "known_error": "In our tests on 21 metals, its reflectance near 633 nm missed the measured one by 4 percentage points in the median, but by 19 to 28 in copper, TiN and AuAl₂, and in an earlier test by 38 in VN."}, "notes": ["The spectrum is that of independent particles, without local fields or spin–orbit coupling. The free electrons' damping isn't calculated, but taken as 0.1 eV. The transitions between bands are smeared by 0.1 eV, and their lifetimes, which would smooth peaks and dips, are left out.", "A reflectance is a flat surface's at normal incidence, and the colour is that of its mirror reflection in daylight. They and ε are means over polarisations. The film is free-standing and has that mean ε, and the sunlight is AM1.5G. The sphere is far smaller than the wavelength, and a value for a range is a mean over photon energy.", "The lowest plasmon is taken as the first energy at which ε₁ rises through zero with an ε₂ under 2, or under 5 if that zero is sharp."], "values": {"unscreened_plasma_energy_of_free_electrons_eV": 2.98, "least_unscreened_plasma_energy_over_polarisations_eV": 2.53, "polarisation_of_plasmon_and_onset": "in the direction in which the crystal conducts best", "lowest_plasmon_eV": null, "interband_onset_eV": null, "reflectance_percent": {"450 nm": 54, "550 nm": 52, "633 nm": 49, "650 nm": 49}, "permittivity_at_633_nm": {"ε1": 3.5, "ε2": 18}, "interband_ε2": {"0.5 eV": 34, "0.75 eV": 29, "1 eV": 19, "1.25 eV": 18, "1.5 eV": 19, "2 eV": 17, "3 eV": 10, "5 eV": 4.4}, "colour_CIELAB": {"L*": 77, "a*": -1, "b*": -3, "C*": 3}, "sunlight_absorbed_by_an_opaque_piece_percent": 48, "daylight_through_a_10_nm_film_percent": 25, "width_of_hyperbolic_range_eV": 0.0, "absorption_of_a_small_sphere_in_water_um2_per_um3": {"400 to 700 nm": 18, "700 to 1350 nm": 6.4}, "mean_interband_ε2_from_800_to_2500_nm": 23}, "structure": {"cell": {"a": 12.306, "b": 5.777, "c": 8.098, "beta": 130.49}, "sites": [["Ba", "4i", 0.2527, 0, 0.806], ["Pd", "4i", 0.2485, 0, 0.3664], ["Pd", "8j", 0.0317, 0.2441, 0.287], ["Al", "2a", 0, 0, 0], ["Ge", "2d", 0, 0.5, 0.5]], "relaxed_in": "r²SCAN", "starting_structure": "a calculated one from the Alexandria database"}, "ground_state": {"method": "r²SCAN", "program": "dft", "energy_above_hull_meV_per_atom": 73, "magnetic_order": "none"}, "notes_on_the_results": {"notes": ["The free electrons' plasma energy is 2.98 eV (3.4 at 5° from a, 3.0 along b and 2.5 nearly perpendicular to the ab plane). The plasmon is given for light polarised in the direction in which the crystal conducts best. That polarisation's ε₁ first rises through zero at 1.10 eV, but with an ε₂ of 20 that is too damped to count as a plasmon. That polarisation has no plasmon up to 24 eV.", "For light polarised in the direction in which the crystal conducts best, the ε₂ of the transitions between bands is already over 1 at 0.3 eV, the lowest energy that is looked at, so no onset is given.", "At 633 nm, by axis, ε is −0.18 + 16i at 16° from c, 4.7 + 18i along b and 5.9 + 19i at 57° from a.", "The absorption of a small sphere of it in water has no strong, clear peak between 0.5 and 5 eV, but rises to 83 μm² per μm³ by 5 eV. The sphere's plasmon needs ε₁ near −3.5 and a small ε₂.", "From 5.34 eV to 6.75 eV, ε₁ is negative for one polarisation and positive for another, and that is the widest of several such stretches. But to count as hyperbolic it has to be larger in size than ε₂ in both, and no such range is 0.05 eV wide. Within that stretch it comes nearest at 6.19 eV, where ε is −0.67 + 3.6i along c and 0.72 + 3.8i along b."]}, "run_times": {"this_property": ["r²SCAN single point with independent-particle optics (10 atoms, 288 k-points, 144-point k-mesh for the optics, 177 bands, k·p interpolation between the k-points): 45 s on 16 vCPUs (AMD EPYC)."]}}